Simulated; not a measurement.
{"formula": "AuSCl5", "space_group": "P2_1/c", "property": "refractive index and optical absorption", "method": {"name": "r²SCAN+rVV10 by independent particles, moved to HSE06's gap, without excitons, local fields, phonons or spin–orbit coupling", "program": "dft", "known_error": "In our tests on three crystals of molecules or rare-gas atoms the refractive index was 6 to 9% too high, partly because their relaxed cells are denser than the measured ones."}, "notes": ["Local fields, which are strong in a molecule or a molecular ion, would lower the index most along its bonds, and can halve the birefringence. If p, d or f levels of Au form a band edge, spin–orbit coupling mixes them, which can brighten a weak or forbidden transition, though not one that parity forbids, and can shrink the spread between polarisations.", "The onsets rest on HSE06's gap, which is too narrow in such crystals, and leave out excitons, which lower a real edge and so take back much of that error, or reverse it. In our two tests, that gap lay 0.3 and 0.4 eV above the measured edge of absorption.", "Coordinates of k are in the reciprocal axes of the conventional cell.", "The remaining notes are on the crystal's structure and ground state.", "In a crystal of molecules, the gap in r²SCAN+rVV10 was typically 35 to 45% narrower than by G₀W₀ in our tests."], "values": {"refractive_index_at_long_wavelengths": 2.14, "electronic_permittivity": 4.58, "refractive_index_at_589_nm": 2.3, "refractive_index_at_589_nm_by_polarisation": {"along b": 2.08, "at 40° from c": 2.25, "at 14° from a": 2.54}, "birefringence_at_long_wavelengths": 0.318, "birefringence_at_589_nm": 0.46, "abbe_number": 7.5, "onset_of_direct_absorption_at_1_per_μm_eV": 2.94, "onset_above_band_gap_eV": 0.05, "onset_of_direct_absorption_at_10_per_μm_eV": 3.08, "direct_absorption_at_589_nm_per_μm": 0, "efficiency_of_an_ideal_solar_cell_0.5_μm_thick_by_direct_absorption_percent": 5.2}, "structure": {"cell": {"a": 8, "b": 8.081, "c": 12.798, "beta": 116.1}, "sites": [["Au", "4e", 0.0896, 0.1739, 0.1554], ["S", "4e", 0.236, 0.2273, 0.0354], ["Cl", "4e", 0.0761, 0.617, 0.2399], ["Cl", "4e", 0.179, 0.6514, 0.5186], ["Cl", "4e", 0.2468, 0.024, 0.5457], ["Cl", "4e", 0.3559, 0.2096, 0.323], ["Cl", "4e", 0.506, 0.1667, 0.1209]], "relaxed_in": "r²SCAN+rVV10", "starting_structure": "a measured one from the Crystallography Open Database"}, "ground_state": {"method": "r²SCAN+rVV10", "program": "dft", "energy_above_hull_meV_per_atom": 0, "magnetic_order": "none"}, "notes_on_the_results": {"notes": ["Every transition is moved up by 0.89 eV, which makes the least direct gap 2.93 eV, as in HSE06. The band gap in HSE06 is 2.90 eV, and without phonons nothing is absorbed between the two.", "The transition across r²SCAN+rVV10's least direct gap, at a point near k = (0.41, 0, 0.01), is weak: its Kane energy 2|p|²/m is 0.01 eV, as a mean over polarisations. The first transition at that point whose mean Kane energy is 1 eV or more lies 0.65 eV higher.", "Some polarisation reaches 1 per μm at 2.93 eV, and at 3.04 eV all of them do, a spread of 0.11 eV. The first polarisation lies at 13° from c and the last at 46° from a, 83° apart.", "Up to 10 eV, the mean ε₂, smoothed by 0.1 eV, has peaks of 4.6 at 3.4 eV, 7.7 at 5.0 eV, 2.1 at 7.3 eV and 2.7 at 8.7 eV.", "Sunlight (AM1.5G) offers 2.5 mA/cm² above the band gap of 2.90 eV, of which a film 500 nm thick on a mirror, with no reflection at its front, absorbs 2.2. With only the radiative loss of a perfect absorber with that gap, a film's efficiency would be 5.2%."]}, "run_times": {"this_property": ["HSE06 single point with band energies (28 atoms, 12 k-points, bands at 9 k-points): 49 s on 32 vCPUs (Intel Xeon).", "r²SCAN+rVV10 single point with independent-particle optics (28 atoms, 24 k-points, 12-point k-mesh for the optics, 253 bands, k·p interpolation between the k-points): 39 s on 16 vCPUs (AMD EPYC).", "r²SCAN+rVV10 single point with independent-particle optics (28 atoms, 24 k-points, 1 k-point for the optics, 50 empty bands): 22 s on 16 vCPUs (AMD EPYC).", "Together these used 42 vCPU-minutes."]}}